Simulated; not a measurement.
{"formula": "LaPdGa", "space_group": "P-62m", "property": "orbital make-up of the electronic states", "method": {"name": "r²SCAN, with Löwdin's projections of the states", "program": "our DFT code", "known_error": "In our tests on 61 crystals, our DFT code and VASP agreed within 0.05 eV on a centre and 1 point on a share nine times in ten, but another choice of orbitals often changes a share by 10 to 60% of itself, and typically moves a centre by 0.1 eV, or by 0.3 for an early metal's d and 0.7 for a metal's p."}, "notes": ["Our DFT code projects the states on free atoms' orbitals, made orthogonal by Löwdin's method, and our own script averages over energy, so counts and shares are approximate.", "A shell's centre is the mean energy of the middle 80% of its filled states, over all its element's atoms, and its marks are the means around their 10% and 90% points. Its count includes its share of the bonds, so a formally empty shell has one too.", "Energies are from the Fermi level, and states are counted down to −12 eV, or −17 for La 5d, Ga 4s and Ga 4p. A shell may have gaps between its marks, so its centre is a mean and needn't be a level. Weight in a distant band can pull a mark far out, and the centre too.", "Densities of states are of both spins, and are converged to about 5%, except beside narrow peaks and in dips. Those at the Fermi level are averaged over about 0.1 eV, so beside a steep edge they take in its tail.", "The rest of the states lies in shells that aren't named, such as most elements' outer s, or in no orbital, as between the atoms. Most metals' empty p shells aren't projected on, so their neighbours' counts and shares take in part of that weight.", "The d shell of La is wide enough to take in part of the neighbours' states, so its weight in the filled states and at the Fermi level can be too high.", "The f shell of La is empty in the free atom, so its count is mixed in from other states, and its weight in the filled states and at the Fermi level depends much on the projection."], "caution": "The crystal's structure or ground state is in some doubt; see the notes after the results.", "values": {"filled_shells": {"La 5d": {"electrons_per_atom": 2.1, "centre_eV": -2.34, "lower_mark_eV": -5.5, "upper_mark_eV": -0.3}, "La 4f": {"electrons_per_atom": 0.2, "centre_eV": -1.87, "lower_mark_eV": -4.1, "upper_mark_eV": -0.2}, "Pd 4d": {"electrons_per_atom": 9.2, "centre_eV": -3.49, "lower_mark_eV": -4.3, "upper_mark_eV": -2.6}, "Ga 4s": {"electrons_per_atom": 1.2, "centre_eV": -6.11, "lower_mark_eV": -8.3, "upper_mark_eV": -2.0}, "Ga 4p": {"electrons_per_atom": 2.1, "centre_eV": -2.26, "lower_mark_eV": -5.6, "upper_mark_eV": -0.3}}, "states_at_the_fermi_level_per_eV_per_atom": 0.71, "mean_states_per_eV_per_atom_in_ranges_from_the_fermi_level": {"−1.5 to 0 eV": 0.51, "−0.3 to 0 eV": 0.56, "0 to 0.3 eV": 0.62, "0 to 1.5 eV": 0.56}, "shares_at_the_fermi_level_percent": {"Ga 4p": 37, "La 5d": 37, "Pd 4d": 11, "La 4f": 6, "Ga 4s": 2, "the rest": 7}, "states_at_the_fermi_level_per_eV_per_atom_of_its_element": {"La 5d": 0.79, "La 4f": 0.13, "Pd 4d": 0.23, "Ga 4s": 0.044, "Ga 4p": 0.79}}, "structure": {"cell": {"a": 7.294, "c": 4.237}, "sites": [["La", "3f", 0.4188, 0, 0], ["Pd", "1a", 0, 0, 0], ["Pd", "2d", "1/3", "2/3", 0.5], ["Ga", "3g", 0.7729, 0, 0.5]], "relaxed_in": "r²SCAN", "starting_structure": "a calculated one from the Alexandria database"}, "ground_state": {"method": "r²SCAN", "program": "our DFT code", "energy_above_hull_meV_per_atom": 16, "magnetic_order": "none"}, "notes_on_the_results": {"notes": ["Within 1.5 eV of the Fermi level the density of states, per eV and atom and averaged over about 0.1 eV, is highest (0.87) at the upper end of that range. Within 1.5 eV of the Fermi level it is lowest (0.17) at −1.30 eV.", "The remaining notes are on the crystal's structure and ground state.", "The crystal lies 16 meV per atom above another structure of this formula, one built by analogy with a form of PrPdGa, in space group Pnma."]}, "run_times": {"this_property": ["Our DFT code, r²SCAN single point with density of states (9 atoms, 324 k-points, 1,936-point k-mesh for the density of states): 23 s on 16 vCPUs (AMD EPYC)."]}}